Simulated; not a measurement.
{"material": "monolayer TiS₃ on Pt(111)", "family": "contacts to monolayer semiconductors", "design": {"channel": "TiS3", "contact": "Pt", "face": null}, "system": "monolayer TiS₃ on Pt(111)", "channel": "TiS₃", "contact": "Pt", "contact_structure": "fcc", "contact_face": "(111)", "method": "One unstrained sheet on a slab of the contact, relaxed in r²SCAN+rVV10 by our DFT code, with 0.1 eV of Gaussian smearing, from a structure that the learned potential PET-MAD had chosen and relaxed. The free sheet's HSE06 band edges, with spin–orbit shifts from r²SCAN in VASP, are placed by the electrostatic potential at the sheet's innermost atoms. The values are the cells' weighted mean.", "check_against_measurements": {"summary": "Against published spectra of 18 monolayers on clean conductors (such as those of Bruix et al.), hole barriers were 0.20 eV off (root mean square, and 0.64 at worst), and the change from one channel to another 0.13 eV off, while three monolayer transistors' electron barriers (Xing et al. and Liu et al.) were 0.16 to 0.63 eV under the calculated ones. The change from one contact to another is much less sure: in those spectra it was 0.23 eV off, no better than predicting no change (0.20), and in devices, mostly of thicker flakes that were calculated as one sheet, it was 0.34 eV off against 0.42, a gain that rests on one laboratory's series, with only 5 of 14 large calculated changes measured at half their size or more. One more measured contact gave no result, as its relaxation didn't settle. A later comparison, with one spectrum each of MoSSe, WSSe, PtTe₂, phosphorene, arsenene and PbI₂ (such as that of Sakano et al.), was worse: their hole barriers were 0.38 eV off (0.73 for phosphorene), and a change of channel 0.41 eV, against 0.73 for predicting none. Beyond those, only the dichalcogenides of Mo and W, PtSe₂, InSe and GaSe were compared. The other properties, the metallic compounds and most of the other contacts weren't.", "properties": {"electron barrier": {"bar": "missed, with an error of 0.23 eV in a change of contact in spectra, against 0.20 for predicting no change, though it met the bar in devices and, over all the spectra, for a change of channel", "least_change_taken_as_resolved": "0.45 eV"}, "hole barrier": {"bar": "missed, with an error of 0.23 eV in a change of contact in spectra, against 0.20 for predicting no change, though it met the bar in devices and, over all the spectra, for a change of channel", "least_change_taken_as_resolved": "0.45 eV"}}, "failed": {"a barrier's change between two contacts, against spectra": "an error in a change of 0.23 eV, against a bar of 0.40 and 0.20 for predicting no change, though it beat that against devices"}}, "limits": "This is an ideal, clean and static contact to an undoped sheet, unlike a metal that is evaporated straight onto one. The free sheet's edges are moved rigidly, which leaves out the contact's screening of the gap and the mixing of their states. Barriers read from transistors can be far lower. Only pure Fe, Co and Ni have spin, and no charge density wave is looked for, though a contact's free top layer can relax into one. The sheet can shift one thin slab's work function by up to about 0.3 eV.", "caution": "Some of these results are doubtful; see the notes after them.", "definitions": "The electron barrier is the sheet's conduction edge less the Fermi level, and the hole barrier the Fermi level less its valence edge. The spacing is between the two facing planes of atoms. The work of separation parts the two without letting either relax.", "free_sheet": {"structure": "ZrSe₃ type", "lattice_A": [3.401, 5.006], "ionisation_energy_eV": 5.817, "electron_affinity_eV": 4.702}, "values": {"electron_barrier_eV": 0.211, "hole_barrier_eV": 0.904, "work_function_of_slab_underside_eV": 5.8, "vacuum_level_change_on_adding_sheet_eV": -0.858, "rigid_work_of_separation_J_per_m2": 1.418, "spacing_between_outer_planes_A": 2.295}, "cells": [{"contact_thickness": "4 planes", "contact_strains": [0.0414, -0.0196], "area_A2": 68.1, "weight": 0.5, "values": {"electron_barrier_eV": 0.218, "hole_barrier_eV": 0.897, "work_function_of_slab_underside_eV": 5.836, "vacuum_level_change_on_adding_sheet_eV": -0.889, "rigid_work_of_separation_J_per_m2": 1.359, "spacing_between_outer_planes_A": 2.303}, "largest_force_eV_per_A": 0.02, "structure_from_learned_potential": {"cell_A": [[0.0, 5.006, 0.0], [-13.604, 0.0, 0.0], [0.0, 0.0, 28.797]], "symbols": ["Ti", "Ti", "S", "S", "S", "S", "S", "S", "Ti", "Ti", "S", "S", "S", "S", "S", "S", "Ti", "Ti", "S", "S", "S", "S", "S", "S", "Ti", "Ti", "S", "S", "S", "S", "S", "S", "Pt", "Pt", "Pt", "Pt", "Pt", "Pt", "Pt", "Pt", "Pt", "Pt", "Pt", "Pt", "Pt", "Pt", "Pt", "Pt", "Pt", "Pt", "Pt", "Pt", "Pt", "Pt", "Pt", "Pt", "Pt", "Pt", "Pt", "Pt", "Pt", "Pt", "Pt", "Pt", "Pt", "Pt", "Pt", "Pt", "Pt", "Pt", "Pt", "Pt"], "positions_A": [[-15.303, 3.807, 20.306], [-13.607, 6.178, 17.65], [-15.508, 5.21, 16.055], [-13.608, 4.82, 21.797], [-15.205, 7.274, 16.138], [-13.605, 7.79, 21.795], [-15.293, 6.3, 19.402], [-13.604, 3.781, 18.501], [-11.907, 3.806, 20.306], [-10.206, 6.3, 17.666], [-11.7, 5.208, 16.053], [-10.2, 4.811, 21.794], [-12.012, 7.27, 16.138], [-10.209, 7.782, 21.792], [-11.918, 6.299, 19.402], [-10.205, 3.8, 18.531], [-8.501, 3.789, 20.302], [-6.801, 6.427, 17.638], [-8.4, 5.327, 16.134], [-6.807, 4.804, 21.794], [-8.713, 7.392, 16.059], [-6.802, 7.775, 21.792], [-8.489, 6.302, 19.397], [-6.803, 3.822, 18.496], [-5.106, 3.79, 20.303], [-3.402, 6.302, 17.665], [-5.202, 5.327, 16.134], [-3.413, 4.813, 21.793], [-4.903, 7.397, 16.06], [-3.396, 7.784, 21.792], [-5.117, 6.303, 19.398], [-3.4, 3.801, 18.531], [-1.375, 2.586, 13.812], [-0.002, 0.052, 13.691], [-4.114, 2.606, 13.815], [-2.688, 0.066, 13.806], [-6.803, 2.582, 13.696], [-5.431, 0.062, 13.807], [-9.494, 2.601, 13.815], [-8.176, 0.058, 13.807], [-12.234, 2.583, 13.811], [-10.919, 0.061, 13.805], [-13.604, 3.337, 11.511], [-12.244, 0.834, 11.511], [-2.721, 3.337, 11.511], [-1.36, 0.834, 11.511], [-5.442, 3.337, 11.511], [-4.081, 0.834, 11.511], [-8.162, 3.337, 11.511], [-6.802, 0.834, 11.511], [-10.883, 3.337, 11.511], [-9.523, 0.834, 11.511], [-12.244, 4.172, 9.273], [-10.883, 1.669, 9.273], [-1.36, 4.172, 9.273], [0.0, 1.669, 9.273], [-4.081, 4.172, 9.273], [-2.721, 1.669, 9.273], [-6.802, 4.172, 9.273], [-5.442, 1.669, 9.273], [-9.523, 4.172, 9.273], [-8.162, 1.669, 9.273], [-10.883, 0.0, 7.0], [-9.523, 2.503, 7.0], [0.0, 0.0, 7.0], [-12.244, 2.503, 7.0], [-2.721, 0.0, 7.0], [-1.36, 2.503, 7.0], [-5.442, 0.0, 7.0], [-4.081, 2.503, 7.0], [-8.162, 0.0, 7.0], [-6.802, 2.503, 7.0]]}, "structure_after_dft": {"cell_A": [[0.0, 5.006, 0.0], [-13.604, 0.0, 0.0], [0.0, 0.0, 28.797]], "symbols": ["Ti", "Ti", "S", "S", "S", "S", "S", "S", "Ti", "Ti", "S", "S", "S", "S", "S", "S", "Ti", "Ti", "S", "S", "S", "S", "S", "S", "Ti", "Ti", "S", "S", "S", "S", "S", "S", "Pt", "Pt", "Pt", "Pt", "Pt", "Pt", "Pt", "Pt", "Pt", "Pt", "Pt", "Pt", "Pt", "Pt", "Pt", "Pt", "Pt", "Pt", "Pt", "Pt", "Pt", "Pt", "Pt", "Pt", "Pt", "Pt", "Pt", "Pt", "Pt", "Pt", "Pt", "Pt", "Pt", "Pt", "Pt", "Pt", "Pt", "Pt", "Pt", "Pt"], "positions_A": [[-15.303, 3.781, 20.276], [-13.606, 6.137, 17.616], [-15.537, 5.173, 16.063], [-13.606, 4.799, 21.772], [-15.192, 7.234, 16.116], [-13.606, 7.768, 21.775], [-15.288, 6.272, 19.383], [-13.606, 3.746, 18.479], [-11.908, 3.781, 20.276], [-10.2, 6.278, 17.671], [-11.673, 5.173, 16.063], [-10.2, 4.794, 21.77], [-12.019, 7.234, 16.116], [-10.208, 7.763, 21.772], [-11.923, 6.272, 19.383], [-10.203, 3.773, 18.514], [-8.499, 3.767, 20.276], [-6.803, 6.411, 17.609], [-8.392, 5.31, 16.12], [-6.804, 4.789, 21.774], [-8.734, 7.373, 16.049], [-6.803, 7.758, 21.774], [-8.482, 6.283, 19.384], [-6.803, 3.8, 18.476], [-5.107, 3.767, 20.277], [-3.407, 6.278, 17.67], [-5.214, 5.31, 16.12], [-3.407, 4.794, 21.77], [-4.873, 7.374, 16.049], [-3.399, 7.763, 21.772], [-5.124, 6.283, 19.384], [-3.404, 3.773, 18.514], [-1.367, 2.508, 13.812], [-0.0, -0.033, 13.675], [-4.109, 2.576, 13.814], [-2.682, 0.019, 13.808], [-6.802, 2.534, 13.687], [-5.434, 0.037, 13.804], [-9.496, 2.576, 13.814], [-8.171, 0.037, 13.804], [-12.238, 2.508, 13.812], [-10.922, 0.019, 13.808], [-13.604, 3.337, 11.505], [-12.244, 0.834, 11.505], [-2.721, 3.337, 11.505], [-1.36, 0.834, 11.505], [-5.442, 3.337, 11.505], [-4.081, 0.834, 11.505], [-8.162, 3.337, 11.505], [-6.802, 0.834, 11.505], [-10.883, 3.337, 11.505], [-9.523, 0.834, 11.505], [-12.244, 4.172, 9.289], [-10.883, 1.669, 9.289], [-1.36, 4.172, 9.289], [0.0, 1.669, 9.289], [-4.081, 4.172, 9.289], [-2.721, 1.669, 9.289], [-6.802, 4.172, 9.289], [-5.442, 1.669, 9.289], [-9.523, 4.172, 9.289], [-8.162, 1.669, 9.289], [-10.883, 0.0, 7.031], [-9.523, 2.503, 7.031], [0.0, 0.0, 7.031], [-12.244, 2.503, 7.031], [-2.721, 0.0, 7.031], [-1.36, 2.503, 7.031], [-5.442, 0.0, 7.031], [-4.081, 2.503, 7.031], [-8.162, 0.0, 7.031], [-6.802, 2.503, 7.031]]}}, {"contact_thickness": "5 planes", "contact_strains": [0.0414, -0.0196], "area_A2": 68.1, "weight": 0.5, "values": {"electron_barrier_eV": 0.204, "hole_barrier_eV": 0.911, "work_function_of_slab_underside_eV": 5.763, "vacuum_level_change_on_adding_sheet_eV": -0.827, "rigid_work_of_separation_J_per_m2": 1.476, "spacing_between_outer_planes_A": 2.287}, "largest_force_eV_per_A": 0.031, "structure_from_learned_potential": {"cell_A": [[0.0, 5.006, 0.0], [-13.604, 0.0, 0.0], [0.0, 0.0, 31.057]], "symbols": ["Ti", "Ti", "S", "S", "S", "S", "S", "S", "Ti", "Ti", "S", "S", "S", "S", "S", "S", "Ti", "Ti", "S", "S", "S", "S", "S", "S", "Ti", "Ti", "S", "S", "S", "S", "S", "S", "Pt", "Pt", "Pt", "Pt", "Pt", "Pt", "Pt", "Pt", "Pt", "Pt", "Pt", "Pt", "Pt", "Pt", "Pt", "Pt", "Pt", "Pt", "Pt", "Pt", "Pt", "Pt", "Pt", "Pt", "Pt", "Pt", "Pt", "Pt", "Pt", "Pt", "Pt", "Pt", "Pt", "Pt", "Pt", "Pt", "Pt", "Pt", "Pt", "Pt", "Pt", "Pt", "Pt", "Pt", "Pt", "Pt", "Pt", "Pt", "Pt", "Pt"], "positions_A": [[-20.07, 3.805, 22.565], [-18.369, 6.299, 19.925], [-19.862, 5.207, 18.311], [-18.363, 4.81, 24.053], [-20.175, 7.269, 18.396], [-18.372, 7.78, 24.049], [-20.082, 6.298, 21.661], [-18.368, 3.799, 20.79], [-16.664, 3.788, 22.561], [-14.964, 6.428, 19.896], [-16.562, 5.328, 18.392], [-14.97, 4.803, 24.053], [-16.877, 7.393, 18.318], [-14.966, 7.773, 24.049], [-16.652, 6.302, 21.656], [-14.966, 3.821, 20.754], [-13.269, 3.789, 22.561], [-11.565, 6.302, 19.924], [-13.365, 5.328, 18.393], [-11.576, 4.811, 24.053], [-13.064, 7.397, 18.318], [-11.56, 7.782, 24.049], [-13.28, 6.302, 21.657], [-11.564, 3.801, 20.79], [-9.862, 3.806, 22.565], [-8.166, 6.176, 19.909], [-10.068, 5.209, 18.314], [-8.167, 4.819, 24.057], [-9.763, 7.274, 18.397], [-8.164, 7.789, 24.053], [-9.852, 6.299, 21.661], [-8.163, 3.78, 20.759], [-1.362, 2.583, 15.958], [0.011, 0.061, 16.068], [-4.05, 2.6, 16.077], [-2.735, 0.058, 16.068], [-6.792, 2.582, 16.071], [-5.479, 0.058, 16.067], [-9.538, 2.584, 16.072], [-8.164, 0.052, 15.952], [-12.277, 2.604, 16.077], [-10.849, 0.062, 16.068], [-13.604, 3.337, 13.766], [-12.244, 0.834, 13.766], [-2.721, 3.337, 13.766], [-1.36, 0.834, 13.766], [-5.442, 3.337, 13.766], [-4.081, 0.834, 13.766], [-8.162, 3.337, 13.766], [-6.802, 0.834, 13.766], [-10.883, 3.337, 13.766], [-9.523, 0.834, 13.766], [-12.244, 4.172, 11.515], [-10.883, 1.669, 11.515], [-1.36, 4.172, 11.515], [0.0, 1.669, 11.515], [-4.081, 4.172, 11.515], [-2.721, 1.669, 11.515], [-6.802, 4.172, 11.515], [-5.442, 1.669, 11.515], [-9.523, 4.172, 11.515], [-8.162, 1.669, 11.515], [-10.883, 0.0, 9.276], [-9.523, 2.503, 9.276], [0.0, 0.0, 9.276], [-12.244, 2.503, 9.276], [-2.721, 0.0, 9.276], [-1.36, 2.503, 9.276], [-5.442, 0.0, 9.276], [-4.081, 2.503, 9.276], [-8.162, 0.0, 9.276], [-6.802, 2.503, 9.276], [-9.523, 0.834, 7.0], [-8.162, 3.337, 7.0], [-12.244, 0.834, 7.0], [-10.883, 3.337, 7.0], [-1.36, 0.834, 7.0], [-13.604, 3.337, 7.0], [-4.081, 0.834, 7.0], [-2.721, 3.337, 7.0], [-6.802, 0.834, 7.0], [-5.442, 3.337, 7.0]]}, "structure_after_dft": {"cell_A": [[0.0, 5.006, 0.0], [-13.604, 0.0, 0.0], [0.0, 0.0, 31.057]], "symbols": ["Ti", "Ti", "S", "S", "S", "S", "S", "S", "Ti", "Ti", "S", "S", "S", "S", "S", "S", "Ti", "Ti", "S", "S", "S", "S", "S", "S", "Ti", "Ti", "S", "S", "S", "S", "S", "S", "Pt", "Pt", "Pt", "Pt", "Pt", "Pt", "Pt", "Pt", "Pt", "Pt", "Pt", "Pt", "Pt", "Pt", "Pt", "Pt", "Pt", "Pt", "Pt", "Pt", "Pt", "Pt", "Pt", "Pt", "Pt", "Pt", "Pt", "Pt", "Pt", "Pt", "Pt", "Pt", "Pt", "Pt", "Pt", "Pt", "Pt", "Pt", "Pt", "Pt", "Pt", "Pt", "Pt", "Pt", "Pt", "Pt", "Pt", "Pt", "Pt", "Pt"], "positions_A": [[-20.071, 3.776, 22.511], [-18.367, 6.269, 19.9], [-19.834, 5.152, 18.296], [-18.362, 4.788, 24.001], [-20.184, 7.217, 18.35], [-18.371, 7.758, 24.005], [-20.086, 6.265, 21.618], [-18.368, 3.766, 20.746], [-16.663, 3.76, 22.508], [-14.966, 6.409, 19.841], [-16.554, 5.302, 18.356], [-14.967, 4.783, 24.004], [-16.901, 7.37, 18.283], [-14.967, 7.752, 24.005], [-16.646, 6.277, 21.615], [-14.967, 3.794, 20.706], [-13.27, 3.76, 22.508], [-11.567, 6.269, 19.899], [-13.378, 5.302, 18.356], [-11.572, 4.788, 24.002], [-13.032, 7.371, 18.283], [-11.562, 7.758, 24.005], [-13.287, 6.277, 21.615], [-11.566, 3.766, 20.746], [-9.863, 3.776, 22.511], [-8.165, 6.125, 19.853], [-10.099, 5.153, 18.297], [-8.165, 4.794, 24.005], [-9.749, 7.217, 18.35], [-8.165, 7.763, 24.009], [-9.848, 6.265, 21.618], [-8.165, 3.737, 20.712], [-1.361, 2.521, 15.954], [0.008, 0.021, 16.056], [-4.048, 2.548, 16.058], [-2.729, 0.021, 16.056], [-6.796, 2.488, 16.058], [-5.485, -0.003, 16.055], [-9.53, 2.488, 16.058], [-8.163, -0.042, 15.939], [-12.278, 2.548, 16.058], [-10.841, -0.003, 16.055], [-13.604, 3.337, 13.753], [-12.244, 0.834, 13.753], [-2.721, 3.337, 13.753], [-1.36, 0.834, 13.753], [-5.442, 3.337, 13.753], [-4.081, 0.834, 13.753], [-8.162, 3.337, 13.753], [-6.802, 0.834, 13.753], [-10.883, 3.337, 13.753], [-9.523, 0.834, 13.753], [-12.244, 4.172, 11.536], [-10.883, 1.669, 11.536], [-1.36, 4.172, 11.536], [0.0, 1.669, 11.536], [-4.081, 4.172, 11.536], [-2.721, 1.669, 11.536], [-6.802, 4.172, 11.536], [-5.442, 1.669, 11.536], [-9.523, 4.172, 11.536], [-8.162, 1.669, 11.536], [-10.883, 0.0, 9.322], [-9.523, 2.503, 9.322], [0.0, 0.0, 9.322], [-12.244, 2.503, 9.322], [-2.721, 0.0, 9.322], [-1.36, 2.503, 9.322], [-5.442, 0.0, 9.322], [-4.081, 2.503, 9.322], [-8.162, 0.0, 9.322], [-6.802, 2.503, 9.322], [-9.523, 0.834, 7.067], [-8.162, 3.337, 7.067], [-12.244, 0.834, 7.067], [-10.883, 3.337, 7.067], [-1.36, 0.834, 7.067], [-13.604, 3.337, 7.067], [-4.081, 0.834, 7.067], [-2.721, 3.337, 7.067], [-6.802, 0.834, 7.067], [-5.442, 3.337, 7.067]]}}], "notes_on_the_results": {"notes": ["in the slab's own method the sheet's conduction edge lies at −0.16 eV from the Fermi level, so with 0.1 eV of smearing electrons enter that band and hold the Fermi level there; the electron barrier uses HSE06's edge with its spin–orbit shift, which lies at +0.37 eV from that one", "the sheet is chemically bound, by over 1 J/m², so mixed states may lie in its gap, and the barriers only say where the free sheet's edges would lie"]}, "run_times": ["starting structure from the learned potential PET-MAD, 2 runs (72 to 82 atoms): 37 to 69 s each on 16 vCPUs (AMD EPYC, Intel Xeon).", "r²SCAN+rVV10 relaxation in our DFT code, 2 runs (72 to 82 atoms): 294 to 451 s each on 16 vCPUs (AMD EPYC).", "r²SCAN+rVV10 single point in our DFT code, 2 runs (72 to 82 atoms): 116 to 195 s each on 60 vCPUs (AMD EPYC).", "r²SCAN+rVV10 single points on the whole and its two parts in our DFT code, 2 runs (72 to 82 atoms): 122 to 170 s each on 16 vCPUs (AMD EPYC)."]}